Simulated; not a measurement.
{"formula": "Pt9In2Ga", "space_group": "P4/mmm", "property": "plasma frequency and Fermi velocity", "method": {"name": "r²SCAN", "program": "The DFT code and BoltzTraP2 26.3.1", "known_error": "In our tests on 28 metals, its plasma frequencies missed the measured ones by 13% in the median and were mostly too high, most of all in the magnets Fe and FeSn, at 1.7 and 2.6 times the measured."}, "notes": ["BoltzTraP2 interpolated the bands from 1734 irreducible k-points. The sums over the Fermi surface are at 300 K, without spin–orbit coupling. The plasma frequency is Drude's, unscreened. All electrons are taken to have one mean free path λ, which isn't calculated. Correlations that make electrons heavier are left out."], "structure": {"cell": {"a": 3.981, "c": 11.931}, "sites": [["Pt", "1a", 0, 0, 0], ["Pt", "2e", 0, 0.5, 0.5], ["Pt", "2g", 0, 0, 0.3289], ["Pt", "4i", 0, 0.5, 0.1583], ["In", "2h", 0.5, 0.5, 0.3304], ["Ga", "1c", 0.5, 0.5, 0]], "relaxed_in": "r²SCAN", "starting_structure": "a calculated one from the Alexandria database"}, "values": {"plasma_frequency_eV": 4.13, "rms_fermi_velocity_1e5_m_per_s": 3.77, "resistivity_times_mean_free_path_1e-16_ohm_m2": 11.9, "lowest_plasma_frequency_eV": 3.44, "highest_plasma_frequency_eV": 4.43, "resistivity_times_mean_free_path_along_best_axis_1e-16_ohm_m2": 10.4, "resistivity_times_mean_free_path_along_worst_axis_1e-16_ohm_m2": 17.0}, "ground_state": {"method": "r²SCAN", "program": "dft", "energy_above_hull_meV_per_atom": 10, "magnetic_order": "none"}, "notes_on_the_results": {"notes": ["The plasma frequency is 4.43 eV in the ab plane and 3.44 along c, with a root mean square of 4.13. On their own k-mesh, these sums have 0.72 states per eV and atom at the Fermi level.", "The resistivity times λ is 10.4 × 10⁻¹⁶ Ω m² in the ab plane and 17.0 along c, with a harmonic mean of 11.9."]}, "run_times": {"this_property": ["r²SCAN single point with band energies (12 atoms, 256 k-points, bands at 50 k-points): 22 s on 4 vCPUs (AMD EPYC).", "r²SCAN single point with band energies, 9 runs (12 atoms, 256 k-points): from 14 s (bands at 270 k-points) to 33 s (bands at 320 k-points) on 16 vCPUs (AMD EPYC), summing to 3.8 min.", "BoltzTraP2, band interpolation and Boltzmann transport, 5 runs (12 atoms, 9 bands): from 4 s (50 irreducible k-points) to 25 s (1,734 irreducible k-points) on 4 vCPUs, summing to 46 s.", "Together these used 65 vCPU-minutes."]}}